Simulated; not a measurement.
{"formula": "Ir3ZnGa2", "space_group": "P4/mmm", "property": "Bader charges", "method": {"name": "r²SCAN, with Bader's analysis of the density", "program": "our DFT code", "known_error": "In our tests on over 100 crystals, our DFT code's and VASP's mean charges of an element differed by 0.01 e in the median, and by about 0.3 e at most, in perchlorates, where our DFT code's match a calculation with all the electrons."}, "notes": ["Sites are numbered by element in the order of the structure's list, and are given only where an element's atoms differ by 0.05 e or more.", "A Bader charge is not an oxidation state: in a salt it's usually smaller, and in an alloy it also counts how the atoms share the space.", "Our own script averages the atoms' charges, and gives any maximum of the density on a bond between two like atoms of a non-metal or metalloid to those atoms.", "Electrons between the atoms, as in an electride, count as an atom's unless the density has a maximum there.", "The values leave out spin–orbit coupling."], "structure": {"cell": {"a": 3.014, "c": 9.039}, "sites": [["Ir", "1a", 0, 0, 0], ["Ir", "2g", 0, 0, 0.3298], ["Zn", "1d", 0.5, 0.5, 0.5], ["Ga", "2h", 0.5, 0.5, 0.1711]], "relaxed_in": "r²SCAN", "starting_structure": "a calculated one from the Alexandria database"}, "values": {"mean_charges_e": {"Ir": -0.82, "Zn": 0.64, "Ga": 0.92}, "charges_of_unlike_sites_e": {"Ir1": -0.87, "Ir2": -0.8}, "mean_basin_volumes_Å3": {"Ir": 17.8, "Zn": 9.6, "Ga": 9.5}}, "ground_state": {"method": "r²SCAN", "program": "our DFT code", "energy_above_hull_meV_per_atom": 6, "magnetic_order": "none"}, "run_times": {"this_property": ["Our DFT code, r²SCAN single point with Bader charges (6 atoms, 1,024 k-points): 19 s on 4 vCPUs (AMD EPYC)."]}}